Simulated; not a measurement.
{"formula": "C5H6BiCl4N", "space_group": "Cc", "property": "effective masses", "method": {"name": "r²SCAN+rVV10 without spin–orbit coupling or phonons, as the bare bands' conductivity masses, averaged over each edge's carriers at 300 K", "program": "The DFT code and BoltzTraP2 26.3.1"}, "notes": ["A carrier's mass is the harmonic mean over directions.", "The distance to the next band is the least at one k-point, among the states within 0.1 eV of the edge.", "A density-of-states mass gives the effective density of states at 300 K, and can lie under the conductivity mass where a band isn't parabolic.", "Spin–orbit coupling on its heavy atoms can change the masses markedly.", "Values are capped at 50 mₑ. A heavier mass is only rough, and the interpolation's noise can make it far too light.", "Coordinates of k are in the reciprocal axes of the conventional cell.", "The remaining notes are on the crystal's structure and ground state.", "Without spin–orbit coupling, the gap in r²SCAN+rVV10 of a compound of Pb, Bi or Po can be far wider than the real one, as it is in PbTe and Bi₂Te₃.", "With spin–orbit coupling a gap in r²SCAN+rVV10 is usually too narrow, so it needn't be nearer the real one than the gap without."], "caution": "Some of these results are doubtful; see the notes after them.", "structure": {"cell": {"a": 12.551, "b": 13.018, "c": 7.13, "beta": 118.15}, "sites": [["N", "4a", 0.0232, 0.1662, 0.001], ["H", "4a", 0.062, 0.2362, 0.0077], ["H", "4a", 0.0898, 0.0829, 0.5381], ["H", "4a", 0.1803, 0.0917, 0.0552], ["H", "4a", 0.2606, 0.4292, 0.4264], ["H", "4a", 0.3658, 0.2614, 0.4535], ["H", "4a", 0.3745, 0.4076, 0.9662], ["Bi", "4a", 0.4702, 0.0855, 0.9918], ["C", "4a", 0.037, 0.014, 0.5176], ["C", "4a", 0.0887, 0.0808, 0.028], ["C", "4a", 0.353, 0.4283, 0.454], ["C", "4a", 0.4085, 0.3352, 0.4675], ["C", "4a", 0.4174, 0.4814, 0.9776], ["Cl", "4a", 0.1032, 0.4098, 0.9302], ["Cl", "4a", 0.1093, 0.2832, 0.4515], ["Cl", "4a", 0.3275, 0.0729, 0.56], ["Cl", "4a", 0.3263, 0.2183, 0.0091]], "relaxed_in": "r²SCAN+rVV10", "starting_structure": "a measured one from the Crystallography Open Database"}, "values": {"electron_mass_mₑ": 16, "electron_masses_by_direction_mₑ": {"at 8° from the normal to the ab plane": 6.8, "at 8° from a": 30, "along b": "over 50"}, "electron_density_of_states_mass_mₑ": 12, "effective_density_of_conduction_states_at_300_K_per_cm3": 9.9e+20, "conduction_bottom_at": "Γ", "distance_to_the_next_conduction_band_eV": 0.0, "hole_mass_mₑ": 1.5, "hole_masses_by_direction_mₑ": {"along b": 1.1, "along a": 1.1, "normal to the ab plane": 12}, "hole_density_of_states_mass_mₑ": 2.2, "effective_density_of_valence_states_at_300_K_per_cm3": 8e+19, "valence_top_at": "zone-boundary point k = (0, 1, 0)", "distance_to_the_next_valence_band_eV": 0.0}, "ground_state": {"method": "r²SCAN+rVV10", "program": "dft", "energy_above_hull_meV_per_atom": 129, "magnetic_order": "none"}, "notes_on_the_results": {"notes": ["The conduction band comes within 0.02 eV of its bottom at the zone-boundary point k = (0, 1, 0) too.", "Electrons, whose edge lies at Γ: 6.76 mₑ at 8° from the normal to the ab plane, 30.2 at 8° from a and 180 along b, with a harmonic mean of 16.1. Their band comes within 0.02 eV of that edge at the zone-boundary point k = (0, 1, 0), where the gap counts as direct. Their density-of-states mass, with all bands and valleys, is 11.6 mₑ. At the edge's own wavevector, the next band lies 0.15 eV higher. Among the states within 0.1 eV of the edge, that vertical distance falls to zero.", "With spin–orbit coupling the conduction bottom is at a point near k = (0, 0.87, 0), so the electrons' masses may differ from these."], "on_the_method": {"known_error": "We have no test on bands as narrow as its electrons', whose masses depend strongly on the functional, and whose real carriers often hop as small polarons."}}, "run_times": {"this_property": ["r²SCAN+rVV10 single point with band energies, 5 runs (34 atoms, 18 k-points): from 18 s (bands at 39 k-points) to 3.5 min (bands at 320 k-points) on 16 vCPUs, summing to 8.5 min.", "BoltzTraP2, band interpolation and Boltzmann transport (34 atoms, 4 bands, 450 irreducible k-points): 4 s on 4 vCPUs (Intel Xeon).", "Together these used 2.3 vCPU-hours."]}}